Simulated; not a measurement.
{"formula": "La6As3PS2", "space_group": "C2/m", "property": "surface energy and work function", "of": {"face": "(0 0 1)", "terminations": ["As, with La at 0.69 Å and S at 1.37 Å beneath it as cut", "La, with S at 0.69 Å beneath it as cut"]}, "method": {"name": "r²SCAN+rVV10 on a slab", "program": "dft", "known_error": "In our r²SCAN tests, work functions were 0.2 eV too low on average and up to 0.7 (37 faces of 16 crystals), and five elements' mean surface energies within 21% of measurement; compounds' are untested."}, "notes": ["The surface stress is rough: in our test on one face of a metal, it went from 0.8 to 1.9 N/m with the mesh and the thickness.", "The slab's two sides differ, so its energy and stress are their means, and any pair of numbers is in the order of the terminations.", "The slab is bare and stoichiometric. A learned potential (PET-OMat) chose its cut and starting positions, from which r²SCAN+rVV10 relaxed it, with its middle held. A reconstruction may have been missed, and no other thickness was tried."], "values": {"mean_surface_energy_J_per_m2": 1.5, "work_function_eV": [4.19, 2.91], "mean_tensile_surface_stress_averaged_over_directions_N_per_m": 0.0, "outer_atoms_move_out_from_slab_middle_A": [{"As": -0.12}, {"La": -0.2}]}, "structure": {"cell": {"a": 18.639, "b": 4.286, "c": 8.552, "beta": 103.04}, "sites": [["La", "4i", 0.1647, 0, 0.5821], ["La", "4i", 0.1662, 0, 0.0828], ["La", "4i", 0.4997, 0, 0.2546], ["As", "2a", 0, 0, 0], ["As", "4i", 0.3324, 0, 0.6682], ["P", "2c", 0, 0, 0.5], ["S", "4i", 0.3323, 0, 0.165]], "relaxed_in": "r²SCAN+rVV10", "starting_structure": "a calculated one from the Alexandria database", "slab": {"atoms": 24, "thickness_A": 16.7, "surface_cell": {"a": 4.29, "b": 9.56, "gamma": 77.1}}}, "ground_state": {"method": "r²SCAN+rVV10", "program": "dft", "energy_above_hull_meV_per_atom": 7, "magnetic_order": "none"}, "notes_on_the_results": {"notes": ["The cut breaks 10.0 La–S (3.02 Å) and 7.5 La–As (3.02 to 3.06 Å) bonds per nm², for the two new faces together.", "Another cut of this face gives 1.38 J/m²."]}, "run_times": {"this_property": ["The learned potential PET-OMat, first guess at the structure, which DFT may not use (12 atoms): 7 s on 4 vCPUs (Intel Xeon).", "The learned potential PET-OMat, screening and relaxations of candidate slabs, 3 runs (at most 112 atoms): from 24 s (1 face) to 2.8 min (17 faces) on 16 vCPUs, summing to 3.7 min.", "r²SCAN+rVV10 relaxation in a fixed cell, 4 runs (cell with vacuum): from 35 s (24 atoms, 45 k-points, 4 steps) to 1.8 min (48 atoms, 20 k-points, 6 steps) on 16 vCPUs, summing to 4.2 min.", "r²SCAN+rVV10 single point, 8 runs: from 44 s (12 atoms, 624 k-points) to 2.6 min (24 atoms, 91 k-points, cell with vacuum) on 16 vCPUs, summing to 13 min.", "Together these used 5.5 vCPU-hours.", "These runs were for 4 cuts of its faces together."]}}